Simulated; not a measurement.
{"formula": "Rb3Co(NO3)Cl4", "space_group": "Pnma", "property": "Bader charges", "method": {"name": "r²SCAN+U (U = 2.3 eV on Co), with Bader's analysis of the density", "program": "our DFT code", "known_error": "In our tests on over 100 crystals, our DFT code's and VASP's mean charges of an element differed by 0.01 e in the median, and by about 0.3 e at most, in perchlorates, where our DFT code's match a calculation with all the electrons."}, "notes": ["A Bader charge is not an oxidation state: in a salt it's usually smaller, and in an alloy it also counts how the atoms share the space.", "Our own script averages the atoms' charges, and gives any maximum of the density on a bond between two like atoms of a non-metal or metalloid to those atoms.", "The remaining notes are on the crystal's structure and ground state.", "In our tests on five chlorides and bromides, the gap in r²SCAN with a U was up to 1.5 eV too narrow.", "r²SCAN+U can choose the wrong magnetic order, or give one to a crystal that really has none."], "caution": "The crystal's structure or ground state is in some doubt; see the notes after the results.", "structure": {"cell": {"a": 9.376, "b": 10.111, "c": 12.509}, "sites": [["Rb", "4c", 0.0842, 0.25, 0.0336], ["Rb", "8d", 0.1194, 0.5051, 0.3197], ["Co", "4c", 0.1787, 0.25, 0.5905], ["N", "4c", 0.3405, 0.25, 0.2732], ["Cl", "4c", 0.1232, 0.25, 0.7689], ["Cl", "4c", 0.4708, 0.25, 0.005], ["Cl", "8d", 0.197, 0.563, 0.0536], ["O", "4c", 0.2147, 0.25, 0.239], ["O", "8d", 0.0981, 0.6425, 0.7916]], "relaxed_in": "r²SCAN+U (U = 2.3 eV on Co)", "starting_structure": "a measured one from the Crystallography Open Database"}, "values": {"mean_charges_e": {"Rb": 0.89, "Co": 1.2, "N": 0.88, "Cl": -0.74, "O": -0.6}, "mean_basin_volumes_Å3": {"Rb": 27.7, "Co": 12.8, "N": 6.0, "Cl": 36.1, "O": 16.4}}, "ground_state": {"method": "r²SCAN+U", "program": "our DFT code", "energy_above_hull_meV_per_atom": 0, "magnetic_order": "antiferromagnetic", "kind_of_order_is_decided_in_this_method": false}, "notes_on_the_results": {"notes": ["The remaining notes are on the crystal's structure and ground state.", "The magnetic order is undecided, since the lowest states are too close to rank with confidence."]}, "run_times": {"this_property": ["Our DFT code, r²SCAN+U single point with Bader charges (48 atoms, 36 k-points, spin-polarised): 4.0 min on 16 vCPUs (AMD EPYC)."]}}